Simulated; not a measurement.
{"formula": "Ba3(CO3)Cl4", "space_group": "Pnma", "property": "large polarons", "method": {"name": "r²SCAN, by Fröhlich's model and Feynman's solution of it, from the band masses, the Born charges and the vibrations at Γ", "program": "dft", "known_error": "In our tests on six simple semiconductors and halides, the electrons' coupling lay within 20% of the value that follows from measurements in five (listed by Devreese, arXiv:cond-mat/0004497) and was half of it in CuCl (whose measured phonon we took from memory), and holes, edges of d or f bands and compounds of Pb, Bi or Po weren't tested."}, "notes": ["Masses are in electron masses, at the polar phonons' energy from each band edge, and α is the Fröhlich coupling. The model leaves out short-range forces, which can trap a carrier whatever its α.", "Here k is in the reciprocal vectors of the cell that is given.", "The remaining notes are on the crystal's structure and ground state.", "The gap in r²SCAN is typically 20 to 30% too narrow, by our tests."], "structure": {"cell": {"a": 8.411, "b": 9.557, "c": 12.472}, "sites": [["Ba", "4c", 0.045, 0.25, 0.0354], ["Ba", "8d", 0.0501, 0.5075, 0.3195], ["C", "4c", 0.2775, 0.25, 0.2887], ["O", "4c", 0.1403, 0.25, 0.2437], ["O", "8d", 0.1573, 0.6324, 0.8137], ["Cl", "4c", 0.1617, 0.25, 0.7965], ["Cl", "4c", 0.4514, 0.25, 0.0143], ["Cl", "8d", 0.1952, 0.5409, 0.08]], "relaxed_in": "r²SCAN", "starting_structure": "a calculated one from the Materials Project"}, "values": {"electron_frohlich_coupling": 5.68, "electron_polaron_binding_meV": null, "electron_polaron_mass_m_e": null, "hole_frohlich_coupling": null, "hole_polaron_binding_meV": null, "hole_polaron_mass_m_e": null, "mean_longitudinal_polar_phonon_meV": 28}, "ground_state": {"method": "r²SCAN", "program": "dft", "energy_above_hull_meV_per_atom": 0, "magnetic_order": "none"}, "notes_on_the_results": {"notes": ["ε∞ is 2.98 and ε₀ is 9.46, and 1/ε∞ − 1/ε₀, as a mean over directions, is 0.230. The longitudinal polar modes that screen most lie between 14 and 31 meV.", "Electrons, at a point near k = (0.18, 0, 0): the conductivity mass is 1.1, and α uses ⟨√m⟩² = 1.1. Summed over the polar modes, α is 5.68, and with a mean phonon of 28 meV the length √(ħ/2mω) is 11.0 Å. The polaron is bound by 173 meV, and its mass is 6.7. The polaron's binding and mass count as no value, since so strongly coupled a carrier may well trap itself and hop, which a large polaron's model doesn't describe.", "Holes, at Γ: the conductivity mass is 4.3, and α uses ⟨√m⟩² = 13, over 2 bands. Summed over the polar modes, α is 19.06, and with a mean phonon of 27 meV the length √(ħ/2mω) is 3.2 Å. The polaron is bound by 1140 meV, and its mass is 120000. With the band's anisotropy, the coupling is taken to add to the polaron's mass as α = 34.99 would in a round band. The bands' mixing, which is left out, would make the polaron heavier. By direction and band, the masses run from about 1.6 to 450 or more, so one mass stands for them only roughly. The polaron's binding and mass are unsure, since so strongly coupled a carrier may well trap itself and hop, which a large polaron's model doesn't describe. None of these numbers for the holes counts as a value, since in some directions their band turns back short of the energy at which its mass is fitted, which can make the conductivity mass several times too light."]}, "run_times": {"this_property": ["r²SCAN DFPT Γ-point phonons, permittivity and Born charges with their ground state (44 atoms, 12 k-points, further k-points of its own for the field's response): 4.1 min on 16 vCPUs (Intel Xeon).", "r²SCAN single point with band energies, 2 runs (44 atoms, 12 k-points): 65 s (bands at 56 k-points) and 94 s (bands at 99 k-points) on 16 vCPUs (Intel Xeon).", "r²SCAN single point with band energies (44 atoms, 12 k-points, bands at 1 k-point): 38 s on 4 vCPUs (Intel Xeon).", "Together these used 1.8 vCPU-hours."]}}